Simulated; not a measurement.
{"material": "LaPt₂ on GaN(0001)", "family": "contacts to nitride semiconductors", "design": {"semiconductor": "GaN", "face": "(0001)", "contact": "LaPt2"}, "name": "LaPt₂ on GaN(0001)", "semiconductor": "GaN", "semiconductor_face": "(0001)", "contact": "LaPt2", "contact_structure": "relaxed from COD 1523578", "contact_space_group": "Fd-3m", "spin": "none, so any magnetic order is left out", "terminating_element": null, "segregated_element": null, "method": "Periodic cells of alternating semiconductor and contact, each with two interfaces and its own orientation of the contact, which takes the strain. The learned potential PET-MAD chose each cell's endings and arrangement. Our DFT code then relaxed all but the semiconductor's middle in r²SCAN (PAW, 480 eV). A barrier joins r²SCAN's Fermi level to the bulk's HSE06 band edges through the electrostatic potential in that middle, with spin–orbit coupling in the valence edge. It is the named face's, and the interface energy is the mean of that face's and the opposite one's. The interface energy is against the bulk semiconductor and the strained contact, whose strain energy is the learned potential's, at the chemical potentials given, which are in the middle of any range that is left free, and against the pure element for any added atoms. That with no reservoir has each cell at the potentials that favour it least, of those that the two crystals allow. A relaxation has settled once its forces are under 0.12 eV/Å and the next step promises under 0.03 eV, or once they are under 0.35 eV/Å and two steps have gained under 0.03 eV.", "check_against_measurements": {"summary": "This method failed its comparison with measurements on such contacts. Against published electron barriers of 13 contacts on GaN and AlN, it was 1.16 eV off (root mean square), though studies of n-type and p-type layers differ by more than that among themselves. Within one study, the difference between two contacts was 1.00 eV off, which is worse than the 0.42 eV of predicting none. AlGaN₂, BN, most compounds and interface energies are unchecked. That comparison came before the search was made to favour stoichiometric faces, and a rerun of most of its cases was still worse than predicting none. The calculated gaps of GaN and AlN are 3.15 and 5.61 eV, against a measured 3.43 (Liu et al., MRS Proceedings) and 6.02 (Physical Review B 82, 075208, 2010). So these values are this method's, and aren't known to be a real contact's.", "properties": {}}, "notes": ["with one cell, the barrier is that of the arrangement found, and another search could give a different one", "on this polar face the barrier is rough, as the potential's slope in the semiconductor's middle is followed in a straight line to the face", "every interface is clean and at 0 K; the search lets the outer 3 to 4 Å of each crystal mix, which for a reactive metal can take up most or all of the contact, as that may be only 11 Å thick", "the search is short and can miss the lowest arrangement, and the barriers have no image lowering or band bending", "the k-mesh is shifted to leave out the zone's centre, so states at a band's very edge aren't sampled; a negative barrier means that the Fermi level lies in the band, and its size is rough", "VASP supplied the band edges' small steps from the k-mesh to the true extrema, and the spin–orbit shift", "in choosing the cells, any more or less N than a stoichiometric face has was priced at whichever end of the semiconductor's range of chemical potentials favours it least", "the search could add or remove outer atoms, so the element that meets the contact needn't be the one that usually ends this face"], "electron_barrier_eV": 1.1, "hole_barrier_eV": 2.05, "hse06_band_gap_eV": 3.15, "interface_energy_J_per_m2": 1.35, "interface_energy_with_no_reservoir_J_per_m2": 1.35, "values_are": "means over the cells", "cells_without_a_result": 0, "barrier_standard_error_eV": 0.27, "barrier_standard_error_is": "from the 0.27 eV by which such a contact's cells usually scatter", "chemical_potentials_against_the_elements_eV": {"Ga": -0.65, "N": -0.65, "La": -1.74, "Pt": -0.87}, "cells": [{"contact_face": "(111)", "contact_strains_percent": [-0.1, -0.1], "area_angstrom2": 26.4, "formula": "Ga27La6N27Pt12", "electron_barrier_eV": 1.1, "hole_barrier_eV": 2.05, "interface_energy_J_per_m2": 1.35, "rough_electron_barrier_at_the_opposite_face_eV": 2.13, "k_mesh": [6, 6, 1], "largest_force_eV_per_angstrom": 0.073, "relaxation_settled": true, "thickest_mixed_layer_angstrom": 0.0, "contact_atoms": 18, "contact_atoms_over_3.6_angstrom_from_the_semiconductors": 15, "structure_from_the_learned_potential": {"lattice_angstrom": [[0.0, 5.523, 0.0], [-4.783, -2.761, 0.0], [1.565, -0.911, 38.698]], "species": ["Pt", "Pt", "Pt", "La", "N", "N", "N", "Ga", "Ga", "Ga", "N", "N", "N", "Ga", "Ga", "Ga", "N", "N", "N", "Ga", "Ga", "Ga", "N", "N", "N", "Ga", "Ga", "Ga", "N", "N", "N", "Ga", "Ga", "Ga", "N", "N", "N", "Ga", "Ga", "Ga", "N", "N", "N", "Ga", "Ga", "Ga", "N", "N", "Ga", "Ga", "N", "Ga", "N", "Ga", "N", "Ga", "N", "Ga", "Pt", "La", "Pt", "Pt", "Pt", "La", "Pt", "La", "Pt", "Pt", "Pt", "La", "Pt", "La"], "cartesian_positions_angstrom": [[-0.783, -0.448, -14.7], [-0.777, 2.265, -14.695], [-3.129, 0.915, -14.702], [-3.191, -1.838, -12.398], [-1.644, 2.792, -10.722], [-3.188, -0.06, -10.72], [-4.728, -2.732, -10.719], [-3.185, 1.768, -10.046], [-0.061, 1.878, -10.045], [-1.529, -0.884, -10.046], [-3.186, 1.83, -8.086], [-0.008, 1.847, -8.086], [-1.582, -0.914, -8.086], [-1.598, 2.766, -7.465], [-4.774, -2.757, -7.466], [-3.186, -0.006, -7.466], [-3.187, -0.002, -5.505], [0.003, 0.001, -5.505], [-1.594, 2.762, -5.505], [0.001, 1.842, -4.874], [-1.592, -0.92, -4.874], [-3.187, 1.84, -4.874], [0.0, 1.841, -2.917], [-1.594, -0.92, -2.917], [-3.188, 1.841, -2.917], [-3.188, 0.0, -2.277], [0.0, 0.0, -2.277], [-1.594, 2.761, -2.277], [-3.188, 0.0, -0.32], [0.0, 0.0, -0.32], [-1.594, 2.761, -0.32], [0.0, 1.841, 0.32], [-1.594, -0.92, 0.32], [-3.188, 1.841, 0.32], [0.0, 1.841, 2.277], [-1.594, -0.92, 2.277], [-3.188, 1.841, 2.277], [-3.188, 0.0, 2.917], [0.0, 0.0, 2.917], [-1.594, 2.761, 2.917], [-3.19, 0.0, 4.863], [-0.002, -0.001, 4.904], [-1.597, 2.76, 4.872], [0.003, 1.864, 5.504], [-1.618, -0.928, 5.504], [-3.173, 1.826, 5.504], [-3.158, 1.807, 7.47], [-1.642, 4.586, 7.47], [-3.191, -0.002, 8.192], [-0.004, 5.521, 7.925], [-4.775, -0.878, 7.469], [-1.597, 2.759, 8.138], [-0.006, 5.519, 9.786], [-4.863, -1.101, 10.752], [-1.599, 2.758, 10.15], [-1.407, 4.621, 10.753], [-3.194, -0.002, 10.331], [-3.308, 1.995, 10.752], [-0.007, 5.517, 12.823], [-3.198, -0.004, 13.225], [-0.832, 1.365, 15.069], [-0.782, 4.116, 15.067], [-3.189, 2.782, 15.071], [-3.197, -0.007, 16.698], [-1.598, 2.754, 17.335], [-0.007, 5.518, 17.865], [-0.004, 2.755, 19.571], [-2.39, 1.376, 19.569], [-2.393, 4.132, 19.571], [-0.005, 5.52, 21.282], [-3.191, -0.007, 21.795], [-1.597, 2.761, 22.626]]}, "structure_relaxed_in_r2scan": {"lattice_angstrom": [[0.0, 5.523, 0.0], [-4.783, -2.761, 0.0], [1.563, -0.904, 38.683]], "species": ["Pt", "Pt", "Pt", "La", "N", "N", "N", "Ga", "Ga", "Ga", "N", "N", "N", "Ga", "Ga", "Ga", "N", "N", "N", "Ga", "Ga", "Ga", "N", "N", "N", "Ga", "Ga", "Ga", "N", "N", "N", "Ga", "Ga", "Ga", "N", "N", "N", "Ga", "Ga", "Ga", "N", "N", "N", "Ga", "Ga", "Ga", "N", "N", "Ga", "Ga", "N", "Ga", "N", "Ga", "N", "Ga", "N", "Ga", "Pt", "La", "Pt", "Pt", "Pt", "La", "Pt", "La", "Pt", "Pt", "Pt", "La", "Pt", "La"], "cartesian_positions_angstrom": [[-0.777, -0.448, -14.719], [-0.779, 2.271, -14.708], [-3.132, 0.908, -14.716], [-3.192, -1.837, -12.381], [-1.644, 2.792, -10.726], [-3.189, -0.059, -10.725], [-4.731, -2.731, -10.724], [-3.187, 1.766, -10.047], [-0.066, 1.879, -10.045], [-1.528, -0.882, -10.047], [-3.188, 1.831, -8.088], [-0.009, 1.846, -8.087], [-1.584, -0.915, -8.088], [-1.599, 2.765, -7.463], [-4.777, -2.758, -7.464], [-3.188, -0.006, -7.464], [-3.188, -0.002, -5.503], [0.003, 0.001, -5.503], [-1.596, 2.763, -5.503], [-0.001, 1.842, -4.875], [-1.593, -0.92, -4.875], [-3.188, 1.84, -4.875], [0.0, 1.841, -2.917], [-1.594, -0.92, -2.917], [-3.188, 1.841, -2.917], [-3.188, 0.0, -2.277], [0.0, 0.0, -2.277], [-1.594, 2.761, -2.277], [-3.188, 0.0, -0.32], [0.0, 0.0, -0.32], [-1.594, 2.761, -0.32], [0.0, 1.841, 0.32], [-1.594, -0.92, 0.32], [-3.188, 1.841, 0.32], [0.0, 1.841, 2.277], [-1.594, -0.92, 2.277], [-3.188, 1.841, 2.277], [-3.188, 0.0, 2.917], [0.0, 0.0, 2.917], [-1.594, 2.761, 2.917], [-3.19, -0.001, 4.86], [-0.002, -0.001, 4.901], [-1.596, 2.76, 4.87], [0.003, 1.863, 5.51], [-1.619, -0.929, 5.51], [-3.173, 1.824, 5.51], [-3.158, 1.808, 7.468], [-1.642, 4.586, 7.468], [-3.192, -0.002, 8.206], [-0.003, 5.52, 7.942], [-4.776, -0.878, 7.469], [-1.598, 2.758, 8.15], [-0.004, 5.519, 9.798], [-4.867, -1.098, 10.766], [-1.6, 2.758, 10.15], [-1.413, 4.621, 10.76], [-3.194, -0.004, 10.319], [-3.306, 1.992, 10.773], [-0.004, 5.514, 12.84], [-3.194, -0.009, 13.207], [-0.845, 1.372, 15.046], [-0.783, 4.101, 15.053], [-3.177, 2.786, 15.05], [-3.188, 0.0, 16.671], [-1.598, 2.753, 17.329], [-0.003, 5.518, 17.794], [-0.001, 2.764, 19.556], [-2.389, 1.377, 19.565], [-2.398, 4.137, 19.556], [-0.0, 5.521, 21.229], [-3.191, -0.004, 21.789], [-1.598, 2.756, 22.595]]}}], "run_times": ["structure search with the learned potential PET-MAD (72 atoms): 374 s on 16 vCPUs (AMD EPYC).", "r²SCAN relaxation in our DFT code (72 atoms): 67 s on 16 vCPUs (AMD EPYC).", "r²SCAN single point in our DFT code (72 atoms): 135 s on 16 vCPUs (AMD EPYC)."]}